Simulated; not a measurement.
{"formula": "CoF2", "space_group": "P4_2/mnm", "property": "electric field gradients and quadrupole couplings", "method": {"name": "r²SCAN+U (U = 2.3 eV on Co)", "program": "dft", "known_error": "In our tests on 74 crystals, none a known magnet or with a U, 83 quadrupole couplings lay typically 10% from the measured ones, but small ones can be far off, and in four salts with nearly degenerate d orbitals Fe's Mössbauer splittings were mostly 1.6 to 3 times too large."}, "notes": ["The gradients are for atoms at rest. Vzz is the tensor's principal value of largest size. A coupling is the size of eQVzz/h, for the isotope's tabulated quadrupole moment Q (Stone, IAEA, INDC(NDS)-0833, 2021).", "The gradients are those of the magnetic state, whose order, uneven filling of the orbitals or slight distortion can give a site a gradient or an asymmetry that the structure's symmetry forbids. Where it makes a site's atoms differ, the largest is given. An NQR line leaves out the hyperfine field of that order, which would split it.", "The remaining notes are on the crystal's structure and ground state.", "In our tests on five chlorides and bromides, the gap in r²SCAN with a U was up to 1.5 eV too narrow. We have tested no fluoride, whose gap may be several eV too narrow.", "r²SCAN+U can choose the wrong magnetic order, or give one to a crystal that really has none."], "caution": "The crystal's structure or ground state is in some doubt; see the notes after the results.", "values": {"sites": {"Co": {"Vzz_1e21_V_per_m2": -9.84, "asymmetry": 0.05, "Vzz_axis": "along c", "isotope": "59Co", "quadrupole_coupling_size_MHz": 100.0, "highest_NQR_line_MHz": 21.4}, "F": {"Vzz_1e21_V_per_m2": -7.06, "asymmetry": 0.51}}}, "structure": {"cell": {"a": 4.69, "c": 3.189}, "sites": [["Co", "2a", 0, 0, 0], ["F", "4f", 0.3043, 0.3043, 0]], "relaxed_in": "r²SCAN+U (U = 2.3 eV on Co)", "starting_structure": "a calculated one from the Open Quantum Materials Database"}, "ground_state": {"method": "r²SCAN+U", "program": "dft", "energy_above_hull_meV_per_atom": 0, "magnetic_order": "antiferromagnetic"}, "notes_on_the_results": {"notes": ["By Löwdin's projections, Co's d orbitals hold 7.18 electrons, and dxy + dx²−y² − (dxz + dyz)/2 − dz² is −0.33, with z along the axis of Vzz. These counts move charge from anions to cations, so they compare only between sites with like neighbours, and to about 0.03 electron. A positive imbalance makes Vzz more positive, but uneven p orbitals, which aren't counted, often outweigh it.", "The remaining notes are on the crystal's structure and ground state.", "The crystal's relaxation began in space group Pnnm with 6 atoms in the primitive cell, and ended within 0.03 Å of the higher symmetry of space group P4_2/mnm.", "The electrons with a U may settle in several states, and this is the lowest that a search found in this cell."]}, "run_times": {"this_property": ["r²SCAN+U single point with electric field gradients (6 atoms, 540 k-points, spin-polarised): 14 s on 4 vCPUs (AMD EPYC).", "r²SCAN+U single point (6 atoms, 540 k-points, spin-polarised): 15 s on 4 vCPUs (AMD EPYC).", "Together these used 1.9 vCPU-minutes."]}}